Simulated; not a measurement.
{"formula": "HgCd4Se5", "space_group": "R3m", "property": "vacancy", "of": {"defect": "Se vacancy", "site": ["Se", "3a", 0, 0, 0.6494], "charge": 0}, "method": {"name": "r²SCAN+rVV10 supercell, relaxed in a fixed cell", "program": "dft", "known_error": "In 25 pure metals the vacancy's energy was 0.3 eV from the measured one on average and up to 1.1 eV off, and five vacancies other than O's in compounds with a gap were 0.2 to 1.1 eV too low; no alloy or metallic compound was checked, and of magnetic compounds only two oxides, whose O vacancies were 0.3 and 0.9 eV too high."}, "notes": ["It is in a supercell of 70 atoms that repeats every 11.4 Å.", "In the compound the chemical potential of Se is at most its element's, and wherever it is lower, the vacancy costs less by as much.", "Only the neutral defect was calculated, though in a crystal with a gap a charged one may cost less.", "An element's sites are numbered in the order in which the structure lists them.", "The values leave out spin–orbit coupling."], "caution": "The crystal's structure or ground state is in some doubt; see the notes after the results.", "structure": {"cell": {"a": 4.322, "c": 52.879}, "sites": [["Hg", "3a", 0, 0, 0], ["Cd", "3a", 0, 0, 0.1997], ["Cd", "3a", 0, 0, 0.4], ["Cd", "3a", 0, 0, 0.5995], ["Cd", "3a", 0, 0, 0.7999], ["Se", "3a", 0, 0, 0.0503], ["Se", "3a", 0, 0, 0.2497], ["Se", "3a", 0, 0, 0.45], ["Se", "3a", 0, 0, 0.6494], ["Se", "3a", 0, 0, 0.8499]], "relaxed_in": "r²SCAN+rVV10", "starting_structure": "a calculated one from the Alexandria database"}, "values": {"formation_energy_with_its_atom_put_in_its_element_eV": 1.78, "the_same_with_no_atom_moved_eV": 2.42, "element_as": "trigonal Se (space group P3_121)", "change_of_net_moment_muB": 0.0}, "ground_state": {"method": "r²SCAN+rVV10", "program": "dft", "energy_above_hull_meV_per_atom": 7, "magnetic_order": "none"}, "notes_on_the_results": {"notes": ["Of the sites that DFT relaxed, the cheapest is Se4. In the unrelaxed cell, electrons or holes crowd the bands, for which our own rough estimate has taken 0.68 eV off. Without such corrections, relaxing gains 1.32 eV.", "Relaxing moves the nearest atoms: 1 Cd by 0.29 Å inwards; 3 Hg by between 0.96 Å inwards and 0.64 Å outwards. The distances that shorten by 0.4 Å or more, to under 3.6 Å, are 1 Hg–Hg from 4.32 to 2.78 Å and 2 Cd–Hg from 4.34 to 3.27 Å.", "The crystal's gap in r²SCAN+rVV10 is 0.48 eV, and the vacancy leaves no level deep in it, and no free electrons or holes. Its filled levels lie in the valence band or near it, so any electrons that it frees lie that low, which doesn't rule out a deep donor.", "A learned potential (PET-OMat) gave DFT its first guesses. It also pushed the atoms around this vacancy to look for other minima, and the lowest that it reached in that way led DFT to the form that counts. Such a search can miss a still lower one. Also relaxed: Se4 from its first guess, 0.17 eV higher (its largest move is Hg's 0.79 Å and its shortest new contact is Hg–Hg at 2.98 Å); Se1, 0.31 eV higher (its largest move is Hg's 1.85 Å and its shortest new contact is Cd–Hg at 3.21 Å). Further sites were relaxed only with that potential, which puts Se3 and Se5 higher, though it can misrank them, but can't rule out Se2.", "The remaining notes are on the crystal's structure and ground state.", "In r²SCAN+rVV10, a gap as narrow as this crystal's is often half the real one, or less."]}, "run_times": {"this_property": ["The learned potential PET-OMat, relaxations of a supercell with a vacancy (69 atoms, 5 defect positions): 63 s on 16 vCPUs (AMD EPYC).", "r²SCAN+rVV10 relaxation in a fixed cell, 6 runs (8 k-points): from 1.7 min (70 atoms, 5 steps) to 4.3 min (69 atoms, 14 steps) on 16 vCPUs (AMD EPYC), summing to 15 min.", "r²SCAN+rVV10 single point, 14 runs: from 19 s (10 atoms, 168 k-points) to 2.7 min (69 atoms, 24 k-points) on 16 vCPUs (AMD EPYC), summing to 25 min.", "r²SCAN+rVV10 single point (10 atoms, 56 k-points): 25 s on 4 vCPUs (AMD EPYC).", "Together these used 11 vCPU-hours.", "Its runs, timed or not, include those on the perfect crystal, but not any shared ones behind its element's energy."]}}